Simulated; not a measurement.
{"fragment": "CN", "formula": "CN", "covered_by": "Al*, 13 in the cell, or 14.3 a nm²", "face": "CoAl(110)", "about": "Part of a network of reactions for the thermal atomic layer deposition of CoAl on itself. The slab was cut from the crystal at rev-vdW-DF2's lattice (a = 2.839 Å), and is 6.2 Å thick, with its lowest 50% of atoms held and Al and Co outermost. It's the face that NiAl and RhAl have lowest in rev-vdW-DF2, and its surface energy is 5% above that of CoAl's own lowest, (210), at the middle of the film's range of chemical potentials. In rev-vdW-DF2's tests of this slab with Cl, CO and an adatom, a finer k-mesh than the energies' moved an energy of adsorption by up to 0.02 eV (0.8%), a wider cell (where the site was the same) by 0.006 eV (0.3%), and more held layers by 0.04 eV (1.9%), where the percentages are of those energies' mean size. The clean slab has no moment in rev-vdW-DF2, but r²SCAN+rVV10 has a magnetic state that is 41 meV an atom lower, which isn't used.", "method": "Plane-wave PAW DFT in our DFT code. rev-vdW-DF2 made the structures and vibrations, from starts that learned potentials proposed, and r²SCAN+rVV10, optB88-vdW and RPBE are single points on those structures. optB88-vdW is close kin to rev-vdW-DF2, so their agreement shows little. RPBE has no dispersion, so it binds large fragments too weakly, to the slab and to each other. A star marks what is adsorbed. Energies are electronic, with no zero-point energy unless they say so. PET-MAD ran with D3 dispersion. The slab is Al32Co32, with its lowest 32 atoms held, in a cell of 0.91 nm² by 25 Å, with a dipole correction. Its k-mesh is 2×2 shifted for structures and 3×3 shifted for energies, which are extrapolated from a Gaussian smearing of 0.2 eV. Each energy had a search for lower electronic states. rev-vdW-DF2's also tested for a magnet, and the other methods have spin only where it found one. In a bond or a structure the slab's atoms are marked (s) and the layer's (l), and z is from the slab's highest atom under the layer alone. Atoms count as bonded within 1.22 times the sum of their covalent radii plus 0.1 Å, and hollows of different stacking aren't told apart. Wavenumbers are with the slab held still, so by the reduced mass the stretch of a bond to one of its atoms is too low, by up to about half where that atom is much the lighter. The layer is held still too, so the stretch of a heavy atom's bond to one of its light atoms can be several times too low. The layer serves as the surface. Its atoms stay near their places in the lowest arrangement found in which all touch the slab, and none of the slab's moves by over about 1.8 Å. Each energy is taken against that layer alone. Whatever the equation names is added to the whole layer. Whether such a layer would form, or last at a process's temperature, isn't tested here.", "the_layer_alone_in_rev-vdW-DF2": {"copies_by_their_bonds": {"Al to 2 Al and 2 Co": 8, "Al to 2 Al": 3, "no bond to the slab": 2}, "contacts_of_bonding_length_between_copies": {"Al–Al": 30}}, "known_errors": ["Against 9 binding energies of H, O and small molecules on Ru, Rh and Ir, derived from measurements, the mean absolute error was 0.33 eV (29% of the mean size) in rev-vdW-DF2, 0.49 (43%) in r²SCAN+rVV10, 0.33 (29%) in optB88-vdW and 0.29 (25%) in RPBE. In rev-vdW-DF2, all of them were too strong. RPBE's error is mostly that of NH₃ and two alkanes, which it binds too weakly or not at all. In rev-vdW-DF2, 7 differences between them of over 0.2 eV (0.61 on average) were 25% off, and 100% had the right sign. So rev-vdW-DF2 missed our pass mark (0.2 eV and 25%, with differences under 50% off and 85% right in sign). Trends between faces are barely tested. No measured case had a halogen, a precursor or a large ligand, or was on Mo or a compound.", "That check is of clean faces. Among spectators only two values were checked, water's binding among O on Ru and CO's barrier to burning among O on Rh (with 0.44 of a layer, against the measured 0.5), and the mean absolute error was 0.18 eV (20% of the mean size) in rev-vdW-DF2, 0.33 (37%) in r²SCAN+rVV10, 0.18 (21%) in optB88-vdW and 0.27 (30%) in RPBE. These are too few for a pass.", "A lower arrangement may exist. A fragment that is no step's reactant has seldom had such a start.", "Of 161 random states and tops on covered faces, a search twice as long from another seed found one lower by over 0.1 eV for 29 (18%), by 1.12 eV at most, and only a higher one for 25. It found one for 1 of the 2 that had none.", "In 14 random cases with no spin in the narrower cells, VASP's r²SCAN+rVV10 gave the saddles' heights over their two ends within 0.008 eV of this program's on average (1.0% of their mean size), and 0.04 eV at worst."], "search": "The learned potential PET-MAD relaxed 40 starts, and then 16 changes to the lowest. Another learned potential relaxed the lowest again, with more starts. DFT relaxed 5 of the proposed structures.", "reaction": "CH4(g) + NH3(g) → CN* + 3.5 H2(g)", "its_energy_eV": {"covered": {"rev-vdW-DF2": 1.98, "r²SCAN+rVV10": 2.31, "optB88-vdW": 1.75, "RPBE": 2.26, "range": "0.56 eV, 27% of their mean size (0.56 eV without RPBE)", "signs": "agree"}, "clean": {"rev-vdW-DF2": 1.63, "r²SCAN+rVV10": 1.74, "optB88-vdW": 1.58, "RPBE": 2.22}}, "rise_from_the_clean_face_eV": {"rev-vdW-DF2": 0.35, "r²SCAN+rVV10": 0.57, "optB88-vdW": 0.17, "RPBE": 0.04, "range": "0.53 eV, 188% of their mean size (0.40 eV without RPBE)", "signs": "agree"}, "in_rev-vdW-DF2": {"bonded": "C to 2 Al; N to 1 Al", "bonded_on_the_clean_face": "C to 1 Al and 2 Co; N to 1 Al and 1 Co", "bonds_to_the_slab_Å": {"C1–Al(l)": [2.06, 2.38], "N2–Al(l)": [2.02]}, "own_bonds_Å": {"C1–N2": 1.19}, "bader_charge_e": -1.09, "bader_charges_e": {"C1": 0.38, "N2": -1.47}, "work_function_eV": {"the_layer_alone": 4.09, "with_it": 4.53}, "structure_Å": "C1 0.00 0.00 4.89; N2 -0.66 -0.94 5.20; Al(l) -1.01 -1.42 3.26; Al(l) 0.73 1.03 3.26"}, "run_times": ["a search for a fragment's layers with the learned potential PET-MAD (84 atoms): 1,540 s on 16 vCPUs (AMD EPYC).", "anneals by molecular dynamics, and relaxations with a learned potential, and not DFT (77 atoms): 107 s on one shared H100.", "relaxations with a learned potential, and not DFT, 2 runs (77 to 79 atoms): 1 to 7 s each on one shared H100.", "rev-vdW-DF2 relaxation of a slab in our DFT code, 10 runs (77 to 79 atoms): 40 to 189 s each on 16 vCPUs (AMD EPYC, Intel Xeon).", "rev-vdW-DF2 single point on a slab in our DFT code, with a search for lower electronic states, 4 runs (77 to 79 atoms): 25 to 481 s each on 16 vCPUs (AMD EPYC).", "a search for a fragment's poses with the learned potential PET-MAD (79 atoms): 142 s on 16 vCPUs (AMD EPYC).", "r²SCAN+rVV10 single point on a slab in our DFT code, with a search for lower electronic states, 2 runs (77 to 79 atoms): 115 to 131 s each on 16 vCPUs (AMD EPYC, Intel Xeon).", "optB88-vdW single point on a slab in our DFT code, with a search for lower electronic states, 2 runs (77 to 79 atoms): 29 to 53 s each on 16 vCPUs (AMD EPYC, Intel Xeon).", "RPBE single point on a slab in our DFT code, with a search for lower electronic states, 2 runs (77 to 79 atoms): 29 to 33 s each on 16 vCPUs (AMD EPYC).", "rev-vdW-DF2 force constants of an adsorbate by finite differences in our DFT code (79 atoms): 226 s on 16 vCPUs (Intel Xeon)."]}